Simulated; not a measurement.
{"material": "amorphous Ge₄₄Si₂₁Te₂₃Se₁₂", "nominal_atomic_percent": {"Ge": 44.0, "Se": 12.0, "Si": 21.0, "Te": 23.0}, "how_its_cells_were_made": "A learned potential (a NEP) cooled 6 melts of about 100 atoms (starting temperature 1200 K) at 0.7 K/ps, under 0.3 GPa, and another, PET-MAD, annealed them. VASP, in r²SCAN+rVV10 without spin, then relaxed each glass's atoms and volume at 0 K. The melts were cooled under a load, which was chosen to bring six trial glasses near their measured densities. So fast a quench leaves more disorder than a real glass has, and the composition may really crystallise or unmix.", "cells": 6, "density": {"method": "The volume that VASP's r²SCAN+rVV10 gave after the learned potential's quench.", "known_error": "It was about 4% under the measured density in 32 chalcogenide glasses and films.", "g_per_cm3": 4.73}, "thermal_conductivity": {"method": "Calculated by the harmonic theory of Allen and Feldman, in r²SCAN+rVV10 without spin, by our plane-wave PAW DFT code. That relaxed each cell's atoms again at its volume, to 0.003 eV/Å, and found its force constants by perturbation theory, at 300 eV and Γ. They were interpolated to 4×4×4 wavevectors, with the long-ranged forces of the Born charges. Those forces are left out in cells 4 and 5, where the filled and empty levels at that k-point, which may be a defect's, lie within 0.5 eV, and the levels there are smeared by 0.05 eV. A mode's diffusivity sums its couplings to the others by the heat flux, and we gave that sum's delta function a Gaussian's standard deviation of 0.47 to 0.5 meV, which is four spacings of the lower half of the modes. The modes have Bose–Einstein statistics, and the structure is frozen at every temperature. Anharmonicity, the long free paths of sound waves, any electrons' heat and a film's interfaces are left out.", "known_error": "It usually reads low, and it failed its check on changes. For about 35 chalcogenide glasses and films at room temperature, it gave a median of about 0.75 of the measured value, and 0.6 to 1.15 for eight in ten. Most bulk selenides read about 0.7, as did Ge₂Sb₂Te₅, the best-measured film, while one laboratory's films and two Te-rich glasses mostly read high. It followed the changes among bulk Ge–Ga–Se glasses, but among like tellurides it did worse than assuming none. Other temperatures are unchecked, and many such glasses soften or crystallise below 600 K.", "numerical_tests": "In tests on about ten chalcogenide cells, another k-point moved the value at 300 K by up to 4%, and the recommended 500 eV by about 1% at most. Leaving out the Born charges' forces lowered it by 2 to 6%. VASP's force constants, with our own sum, gave 7% more in one cell. Twice the atoms moved GeSe₂'s by −1 ± 3%.", "at_300_k_w_per_m_k": 0.196, "its_standard_error_over_the_cells": 0.006, "by_cell_at_300_k_w_per_m_k": {"1": 0.207, "2": 0.186, "3": 0.21, "4": 0.177, "5": 0.208, "6": 0.19}, "thermal_diffusivity_at_300_k_mm2_per_s": 0.138, "by_temperature_w_per_m_k": {"100 K": 0.172, "150 K": 0.186, "200 K": 0.192, "250 K": 0.195, "300 K": 0.196, "400 K": 0.198, "500 K": 0.199, "600 K": 0.199}}, "minimum_thermal_conductivity": {"method": "Cahill and Pohl's formula, for comparison, with the speeds of sound from Voigt's averages of VASP's r²SCAN+rVV10 elastic constants. For those a learned potential proposed how the ions follow a strain.", "known_error": "It reads high. For about 35 chalcogenides, the value at 300 K was a median 1.3 times the measured one, and 1.1 to 2.1 for eight in ten. Such cells' Young's moduli average about 14% under the measured ones, so the speeds are probably a little low.", "longitudinal_and_transverse_speeds_km_per_s": [3.46, 1.99], "at_300_k_w_per_m_k": 0.45, "at_high_temperature_w_per_m_k": 0.46}, "thermodynamics": {"method": "Our harmonic sums over the same r²SCAN+rVV10 modes of our DFT code, at constant volume.", "known_error": "They weren't checked against measurements. They leave out anharmonicity, expansion, the glass transition and the configurational entropy.", "heat_capacity_j_per_g_k": {"100 K": 0.203, "150 K": 0.25, "200 K": 0.276, "250 K": 0.291, "300 K": 0.3, "400 K": 0.311, "500 K": 0.316, "600 K": 0.318}, "vibrational_entropy_at_300_k_j_per_k_and_mole_of_atoms": 36.3, "zero_point_energy_mev_per_atom": 32.9}, "vibrations": {"method": "Our sums over the same harmonic r²SCAN+rVV10 modes and Allen–Feldman diffusivities of our DFT code, with the cells pooled. A participation ratio is 1 where all atoms share a mode's energy equally.", "known_error": "They weren't checked against measurements. In four cells of various glasses, VASP's wavenumbers agreed within about 5 cm⁻¹ (root mean square). So small a cell describes the lowest band poorly, and overstates a localised mode's participation ratio.", "columns": ["per cent of the modes", "their mean diffusivity in mm²/s", "per cent of the conductivity at 300 K", "their mean participation ratio at Γ", "per cent of the infrared intensity at Γ, by the Born charges of cells 1, 2, 3 and 6"], "by_wavenumber_per_cm": {"0 to 50": [9.5, 0.392, 29.0, 0.27, 3.0], "50 to 100": [26.5, 0.218, 44.9, 0.41, 9.2], "100 to 150": [14.5, 0.122, 13.4, 0.35, 10.4], "150 to 200": [12.9, 0.076, 7.2, 0.24, 20.2], "200 to 250": [11.7, 0.041, 3.4, 0.17, 13.5], "250 to 300": [7.5, 0.018, 0.9, 0.1, 9.5], "300 to 350": [4.8, 0.012, 0.4, 0.05, 9.4], "350 to 400": [7.6, 0.012, 0.6, 0.05, 13.9], "400 to 450": [3.5, 0.007, 0.1, 0.04, 8.3], "450 to 500": [1.6, 0.002, 0.0, 0.03, 2.5], "500 to 550": [0.1, 0.0, 0.0, 0.03, 0.0]}}, "dielectric_response": {"method": "Perturbation theory in r²SCAN+rVV10 by our DFT code, on one shifted k-point, with the ions' part from the harmonic modes at Γ. One soft mode can dominate that part in a cell, so these are medians over cells 1, 2, 3 and 6.", "known_error": "These weren't checked against measurements, and defect levels in a quenched cell's gap can inflate them. In 99 chalcogenide cells the electronic constant was a median 6% above that of a method in VASP, and the static one 9%. In cells 1, 2, 3 and 6, the program warned that the k-points may be too few for this response.", "electronic_dielectric_constant": 15.4, "static_dielectric_constant": 21.2, "mean_born_charges_e": {"Ge": 0.87, "Se": -2.0, "Si": 0.94, "Te": -1.55}}, "run_times": ["r²SCAN+rVV10 relaxation, perturbation theory with a field and Allen–Feldman sums in our DFT code, 4 runs (100 atoms): 768 to 903 s each on 16 vCPUs (AMD EPYC).", "r²SCAN+rVV10 relaxation, perturbation theory and Allen–Feldman sums in our DFT code, 2 runs (100 atoms): 733 to 842 s each on 16 vCPUs (AMD EPYC)."]}